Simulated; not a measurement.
{"material": "Al(111) on AlN(10−10) (wurtzite structure)", "family": "metal films on covalent crystals", "design": {"metal": "Al(111)", "substrate": "AlN(10-10)"}, "interface": "Al(111) on AlN(10−10) (wurtzite structure)", "metal_structure": "fcc", "model": "A clean film on a clean face, at 0 K. It is strained to a common cell with at least six of its atoms to a layer, and never to a smaller one or a multiple of that, even where the two lattices match, so it usually meets the face at many different sites. The work of adhesion is the work to part them, or twice the metal's surface energy if that is less. The contact angle follows from it by the Young–Dupré equation.", "method": "r²SCAN+rVV10 with PAW at 450 eV, in the DFT code. The learned potential PET-MAD searched for the face's reconstruction and the film's placing, and DFT relaxed the lowest that it found, with the ceramic's lower half held and the film's outer layers rigid. There is no dipole correction. Each material's crystal and surface energy, and an insulator's band edges, were calculated once beforehand, and aren't among this design's timed runs.", "check_against_measurements": {"summary": "This method failed its check. The work of adhesion was compared with published wetting, mostly read at second hand. Nearly all is of liquid drops, whose works were divided by 0.78, the median ratio of the liquids' measured tensions to the calculated surface energies. On 27 pairs, changes were 0.65 J/m² off, where 0.45 was allowed and predicting none gives 0.61, and the values were 0.7 J/m² too high on average, perhaps because the measured faces were oxidised. Changes of metal on one crystal were 0.44 off, against 0.70, and changes of crystal 0.92, against 0.36. The angle was not scored, and the height and the barrier are unchecked. Only six of the listed crystals were compared, and no film of Sb, Bi or a compound.", "properties": {}}, "caution": "Some of these results are doubtful; see the notes after them.", "work_of_adhesion_J_per_m2": 1.91, "work_to_part_J_per_m2": 1.91, "work_to_part_before_sides_relax_J_per_m2": 3.02, "work_to_part_by_PET_MAD_J_per_m2": 1.67, "given_back_as_sides_relax_J_per_m2": {"film": 0.58, "ceramic": 0.52}, "contact_angle_degrees": 31, "metal_surface_energy_J_per_m2": 1.03, "ceramic_surface_energy_mean_of_both_faces_J_per_m2": 2.61, "first_layer_above_highest_ceramic_atom_angstrom": 2.23, "first_layer_to_nearest_ceramic_atom": {"Al–Al": {"least_angstrom": 2.64, "mean_angstrom": 2.82, "film_atoms": 9, "film_atoms_near_the_least": 8, "near_means_within_angstrom": 0.35}, "Al–N": {"least_angstrom": 1.92, "mean_angstrom": 2.75, "film_atoms": 9, "film_atoms_near_the_least": 4, "near_means_within_angstrom": 0.35}}, "in_the_top_angstrom_of_a_cell_of_the_bare_face": "2 N and 2 Al", "area_angstrom2": 61.7, "film_principal_strains": [0.0655, -0.0661], "angle_as_laid_between_film_shortest_in_plane_bond_and_face_shortest_repeat_degrees": 21.8, "k_mesh": [3, 3, 1], "electron_barrier_with_HSE06_edges_eV": 2.28, "ceramic_HSE06_gap_on_its_mesh_eV": 5.63, "barrier_range_over_the_middle_atoms_eV": 0.46, "barrier_definition": "The bulk's HSE06 conduction edge, lined up on the electrostatic potential at the slab's middle atoms, less the slab's r²SCAN+rVV10 Fermi level. The range is the span of those atoms' line-ups. That span is between single sites of a thin, relaxed slab, and isn't the mean's error. In 173 test designs the innermost atoms alone moved the mean by at most about 0.25 eV.", "bulk_HSE06_and_r2SCAN_edges_seconds_on_16_CPUs": 20, "structure_relaxed_by_PET_MAD": {"cell_angstrom": [[6.206, 4.973, 0.0], [-6.206, 4.973, 0.0], [0.0, 0.0, 29.402]], "elements": ["Al", "Al", "Al", "Al", "N", "N", "N", "N", "Al", "Al", "Al", "Al", "N", "N", "N", "N", "Al", "Al", "Al", "Al", "N", "N", "N", "N", "Al", "Al", "Al", "Al", "N", "N", "N", "N", "Al", "Al", "Al", "Al", "N", "N", "N", "N", "Al", "Al", "Al", "Al", "N", "N", "N", "N", "Al", "Al", "Al", "Al", "N", "N", "N", "N", "Al", "Al", "Al", "Al", "N", "N", "N", "N", "Al", "Al", "Al", "Al", "Al", "Al", "Al", "Al", "Al", "Al", "Al", "Al", "Al", "Al", "Al", "Al", "Al", "Al", "Al", "Al", "Al", "Al", "Al", "Al", "Al", "Al", "Al", "Al", "Al", "Al", "Al", "Al", "Al", "Al", "Al", "Al"], "positions_angstrom": [[3.103, 5.099, 5.695], [0.0, 5.099, 5.695], [0.0, 0.126, 5.695], [-3.103, 5.099, 5.695], [-3.103, 6.848, 5.5], [-0.0, 1.876, 5.5], [0.0, 6.848, 5.5], [3.103, 6.848, 5.5], [-1.551, 7.432, 6.265], [1.552, 2.459, 6.265], [1.552, 7.432, 6.265], [-1.551, 2.459, 6.265], [4.655, 4.358, 6.333], [1.552, 4.358, 6.333], [-4.654, 4.358, 6.333], [-1.551, 4.358, 6.333], [4.654, 4.988, 8.169], [1.552, 4.988, 8.169], [-4.654, 4.988, 8.169], [-1.551, 4.988, 8.169], [-1.552, 6.874, 8.143], [1.551, 1.901, 8.143], [1.551, 6.874, 8.143], [-1.552, 1.901, 8.143], [-3.103, 7.455, 9.022], [0.0, 2.483, 9.022], [0.0, 7.455, 9.022], [3.103, 7.455, 9.022], [3.103, 4.38, 9.022], [-0.0, 4.38, 9.022], [-0.0, 9.353, 9.022], [-3.103, 4.38, 9.022], [3.104, 4.98, 10.812], [-0.002, 4.98, 10.818], [-0.0, 9.953, 10.814], [-3.099, 4.977, 10.818], [-3.1, 6.874, 10.84], [-0.001, 1.903, 10.837], [0.003, 6.874, 10.835], [3.105, 6.875, 10.84], [-1.544, 7.47, 11.697], [1.55, 2.501, 11.692], [1.551, 7.469, 11.702], [-1.55, 2.502, 11.705], [4.655, 4.391, 11.723], [1.553, 4.393, 11.724], [-4.654, 4.389, 11.723], [-1.55, 4.393, 11.743], [4.645, 4.993, 13.5], [1.565, 4.988, 13.502], [-4.656, 4.978, 13.498], [-1.547, 4.975, 13.537], [-1.528, 6.862, 13.524], [1.542, 1.893, 13.516], [1.544, 6.879, 13.533], [-1.548, 1.911, 13.532], [3.108, 2.471, 14.332], [0.008, 2.531, 14.4], [-0.005, 7.509, 14.416], [-3.105, 2.498, 14.394], [3.114, 4.344, 14.366], [0.025, 4.417, 14.414], [-0.014, 9.403, 14.388], [-3.117, 4.383, 14.413], [0.527, 7.581, 17.182], [2.937, 9.485, 16.335], [0.088, 9.985, 16.202], [2.928, 6.772, 17.012], [4.338, 11.678, 16.895], [1.723, 11.985, 16.961], [5.353, 7.594, 17.138], [3.006, 14.243, 16.27], [6.422, 9.862, 16.274], [1.671, 6.275, 19.323], [3.743, 7.961, 19.329], [0.979, 9.106, 19.36], [-1.572, 9.984, 18.332], [5.836, 9.584, 19.128], [3.064, 10.704, 19.165], [0.305, 11.779, 19.372], [5.135, 12.363, 19.365], [2.464, 13.543, 19.27], [2.788, 5.101, 21.599], [4.856, 6.759, 21.599], [2.098, 7.864, 21.599], [-0.66, 8.969, 21.599], [6.925, 8.416, 21.599], [4.166, 9.521, 21.599], [1.408, 10.626, 21.599], [6.235, 11.179, 21.599], [3.477, 12.284, 21.599], [0.489, 7.68, 23.902], [2.558, 9.337, 23.902], [-0.201, 10.442, 23.902], [3.247, 6.574, 23.902], [4.626, 10.995, 23.902], [1.868, 12.1, 23.902], [5.316, 8.232, 23.902], [3.937, 13.757, 23.902], [7.384, 9.89, 23.902]]}, "structure_relaxed_by_DFT": {"cell_angstrom": [[6.206, 4.973, 0.0], [-6.206, 4.973, 0.0], [0.0, 0.0, 29.402]], "elements": ["Al", "Al", "Al", "Al", "N", "N", "N", "N", "Al", "Al", "Al", "Al", "N", "N", "N", "N", "Al", "Al", "Al", "Al", "N", "N", "N", "N", "Al", "Al", "Al", "Al", "N", "N", "N", "N", "Al", "Al", "Al", "Al", "N", "N", "N", "N", "Al", "Al", "Al", "Al", "N", "N", "N", "N", "Al", "Al", "Al", "Al", "N", "N", "N", "N", "Al", "Al", "Al", "Al", "N", "N", "N", "N", "Al", "Al", "Al", "Al", "Al", "Al", "Al", "Al", "Al", "Al", "Al", "Al", "Al", "Al", "Al", "Al", "Al", "Al", "Al", "Al", "Al", "Al", "Al", "Al", "Al", "Al", "Al", "Al", "Al", "Al", "Al", "Al", "Al", "Al", "Al", "Al"], "positions_angstrom": [[3.103, 5.099, 5.695], [0.0, 5.099, 5.695], [0.0, 0.126, 5.695], [-3.103, 5.099, 5.695], [-3.103, 6.848, 5.5], [0.0, 1.876, 5.5], [0.0, 6.848, 5.5], [3.103, 6.848, 5.5], [-1.551, 7.432, 6.265], [1.552, 2.459, 6.265], [1.552, 7.432, 6.265], [-1.551, 2.459, 6.265], [4.655, 4.358, 6.333], [1.552, 4.358, 6.333], [-4.654, 4.358, 6.333], [-1.551, 4.358, 6.333], [4.654, 4.988, 8.169], [1.552, 4.988, 8.169], [-4.654, 4.988, 8.169], [-1.551, 4.988, 8.169], [-1.552, 6.874, 8.143], [1.551, 1.901, 8.143], [1.551, 6.874, 8.143], [-1.552, 1.901, 8.143], [-3.103, 7.455, 9.022], [0.0, 2.483, 9.022], [0.0, 7.455, 9.022], [3.103, 7.455, 9.022], [3.103, 4.38, 9.022], [0.0, 4.38, 9.022], [0.0, 9.353, 9.022], [-3.103, 4.38, 9.022], [3.109, 4.972, 10.818], [0.001, 4.97, 10.829], [0.006, 9.945, 10.822], [-3.097, 4.968, 10.829], [-3.098, 6.865, 10.825], [0.002, 1.895, 10.821], [0.006, 6.865, 10.82], [3.108, 6.867, 10.826], [-1.542, 7.451, 11.702], [1.552, 2.483, 11.701], [1.554, 7.452, 11.709], [-1.546, 2.486, 11.709], [4.66, 4.376, 11.705], [1.56, 4.379, 11.708], [-4.651, 4.374, 11.714], [-1.548, 4.378, 11.733], [4.654, 4.968, 13.499], [1.582, 4.963, 13.505], [-4.654, 4.954, 13.514], [-1.541, 4.947, 13.552], [-1.523, 6.833, 13.494], [1.546, 1.866, 13.49], [1.552, 6.855, 13.508], [-1.538, 1.887, 13.504], [3.114, 2.42, 14.34], [0.014, 2.486, 14.425], [0.001, 7.47, 14.416], [-3.092, 2.461, 14.384], [3.13, 4.303, 14.354], [0.043, 4.382, 14.386], [-0.012, 9.367, 14.378], [-3.118, 4.346, 14.416], [0.466, 7.458, 17.088], [2.869, 9.398, 16.352], [-0.038, 9.908, 16.232], [2.85, 6.668, 16.919], [4.282, 11.587, 16.845], [1.642, 11.947, 16.889], [5.266, 7.528, 17.038], [3.173, 14.152, 16.283], [6.493, 9.752, 16.249], [1.615, 6.289, 19.213], [3.616, 8.06, 19.132], [0.921, 9.171, 19.095], [-1.72, 10.185, 18.636], [5.746, 9.642, 18.973], [3.012, 10.767, 19.08], [0.306, 11.85, 19.228], [5.07, 12.452, 19.211], [2.381, 13.571, 19.068], [2.77, 5.14, 21.39], [4.839, 6.797, 21.39], [2.081, 7.902, 21.39], [-0.677, 9.007, 21.39], [6.908, 8.455, 21.39], [4.149, 9.56, 21.39], [1.391, 10.665, 21.39], [6.218, 11.217, 21.39], [3.46, 12.322, 21.39], [0.472, 7.718, 23.693], [2.54, 9.376, 23.693], [-0.218, 10.48, 23.693], [3.23, 6.613, 23.693], [4.609, 11.033, 23.693], [1.851, 12.138, 23.693], [5.299, 8.27, 23.693], [3.92, 13.796, 23.693], [7.367, 9.928, 23.693]]}, "notes_on_the_results": {"warnings": ["The first layer's atoms have moved sideways against one another by 0.5 Å in rms, so that layer has turned or rearranged under the rest of the film, and the results are for that structure. In PET-MAD this placing takes 1.67 J/m² to part, against a median of 1.59 for all 16."]}, "run_times": ["search of a film's placings with PET-MAD (100 atoms): 76 s on 16 vCPUs (AMD EPYC).", "r²SCAN+rVV10 relaxation of a slab, 5 runs (36 to 100 atoms): 28 to 168 s each on 16 vCPUs (AMD EPYC, Intel Xeon).", "r²SCAN+rVV10 levels of a slab (100 atoms): 22 s on 16 vCPUs (AMD EPYC)."]}